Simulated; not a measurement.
{"formula": "CsO2", "space_group": "C2/m", "property": "refractive index and optical absorption", "method": {"name": "r²SCAN by independent particles, moved to HSE06's gap, without excitons, local fields, phonons or spin–orbit coupling", "program": "dft", "known_error": "We have no test on magnets, and in our tests on 54 other crystals with direct gaps over 1.2 eV, it missed the refractive index measured below the gap by 3% on average."}, "notes": ["The onsets share the error of HSE06's gap. We have no test on such magnets, and in our tests on 44 magnetic insulators of 3d metals HSE06 missed the measured gap by 0.7 eV on average.", "Coordinates of k are in the reciprocal axes of the conventional cell.", "The remaining notes are on the crystal's structure and ground state.", "Where the moments lie on non-metals, the gap in r²SCAN can be far narrower than a hybrid functional's.", "r²SCAN can choose the wrong magnetic order, or give one to a crystal that really has none."], "caution": "Some of these results are doubtful; see the notes after them.", "structure": {"cell": {"a": 8.625, "b": 4.154, "c": 4.614, "beta": 121.38}, "sites": [["Cs", "2a", 0, 0, 0], ["O", "4i", 0.4097, 0, 0.412]], "relaxed_in": "r²SCAN", "starting_structure": "a calculated one from the Materials Project"}, "values": {"refractive_index_at_long_wavelengths": 1.7, "electronic_permittivity": 2.89, "refractive_index_at_589_nm": 1.99, "refractive_index_at_589_nm_by_polarisation": {"along b": 1.71, "at 4° from c": 1.89, "nearly perpendicular to the bc plane": 2.32}, "birefringence_at_long_wavelengths": 0.318, "birefringence_at_589_nm": 0.601, "abbe_number": null, "onset_of_direct_absorption_at_1_per_μm_eV": 2.49, "onset_above_band_gap_eV": 0.42, "onset_of_direct_absorption_at_10_per_μm_eV": 2.5, "direct_absorption_at_589_nm_per_μm": 0, "efficiency_of_an_ideal_solar_cell_0.5_μm_thick_by_direct_absorption_percent": 7.0}, "ground_state": {"method": "r²SCAN", "program": "dft", "energy_above_hull_meV_per_atom": 0, "magnetic_order": "ferromagnetic", "kind_of_order_is_decided_in_this_method": false}, "notes_on_the_results": {"notes": ["Every transition is moved up by 1.74 eV, which makes the least direct gap 2.49 eV, as in HSE06. The band gap in HSE06 is 2.07 eV, and without phonons nothing is absorbed between the two.", "The transition across r²SCAN's least direct gap, at a point near k = (0, 0.48, 0), is weak: its Kane energy 2|p|²/m is 0.14 eV, as a mean over polarisations. No transition at that point up to 3.0 eV higher has a mean Kane energy of 1 eV. But absorption is strong just above that gap, so the transition across the least direct gap doesn't describe the edge.", "The polarisations' onsets lie close together: their spread, from where one reaches 1 per μm to where all do, is 0.01 eV.", "Up to 9 eV, the mean ε₂, smoothed, has peaks of 6.7 at 2.6 eV and 2.0 at 7.3 eV.", "The mean index rises by 1.4133 from 656 to 486 nm, for an Abbe number of 0.7, which doesn't count, since the crystal absorbs at or near those wavelengths.", "Sunlight (AM1.5G) offers 13.1 mA/cm² above the band gap of 2.07 eV, of which a film 500 nm thick on a mirror, with no reflection at its front, absorbs 4.4 by direct transitions. With only the radiative loss of a perfect absorber with that gap, a film's efficiency would be 7.0%. With so indirect a gap a real film also absorbs with a phonon's help, as silicon does, and could be far more efficient. That is as uncertain as the absorption near the edge.", "The shift exceeds the gap that it corrects, so the strength of the absorption near the edge is uncertain. Where that absorption is strong, the index is uncertain too, even at long wavelengths. In a magnet one shift for all transitions is crude, and those within an ion's own shell, which colour many such crystals, are missing. Local fields, which are strong in a molecule or a molecular ion, would lower the index most along its bonds, and can halve the birefringence.", "The remaining notes are on the crystal's structure and ground state.", "The crystal's relaxation began in space group I4/mmm with 3 atoms in the primitive cell, and didn't keep that symmetry.", "The magnetic order is undecided, since an order that lay near or below parallel spins in rougher runs has no final run on this structure."]}, "run_times": {"this_property": ["HSE06 single point with band energies (3 atoms, 5×5×5 k-mesh, bands at 10 k-points, spin-polarised): 11 s on 16 vCPUs (AMD EPYC).", "r²SCAN single point with independent-particle optics, 2 runs (3 atoms, 600 k-points, spin-polarised): 26 s (1 k-point for the optics, 6 empty bands) and 3.2 min (14 empty bands) on 4 vCPUs (AMD EPYC).", "Together these used 17 vCPU-minutes."]}}